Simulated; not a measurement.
{"formula": "Sr4Zn6F19", "space_group": "I23", "property": "relaxed structure and formation energy", "method": {"name": "r²SCAN", "program": "dft", "known_error": "On oxides and halides in our tests, it missed measured formation enthalpies by 0.07 eV per atom and volumes by 1% on average. Its competing phases and elements may have used any of our builds. Put on one zero, their energies agreed within 0.13 meV per atom in nine of ten, but about one magnetic run in fifty ended in another state."}, "notes": ["A learned potential took the relaxation's first steps, and DFT finished it. No distortion of lower symmetry was looked for, except any that an order of spins or orbitals brings, so the crystal may be unstable against one.", "The hull is built from a list of measured and predicted phases of these elements, in the same method. Most of those were relaxed by a learned potential and then loosely by DFT, which in a few left the potential's cell as it was.", "The states at the Fermi level are averaged over about 0.1 eV.", "A label such as F1 counts that element's sites, in the structure's order.", "The formation energy is relative to fcc Sr (ferromagnetic in r²SCAN, unlike the real metal; the moments lower that metal by about 8 meV per Sr atom), hcp Zn and F₂ molecules.", "Our list of phases has no other structure of this formula, so none was compared."], "caution": "Some of these results are doubtful; see the notes after them.", "structure": {"cell": {"a": 9.11}, "sites": [["Sr", "8c", 0.1629, 0.1629, 0.1629], ["Zn", "12e", 0.166, 0.5, 0], ["F", "2a", 0, 0, 0], ["F", "12d", 0.341, 0, 0], ["F", "24f", 0.0535, 0.2866, 0.6856]], "relaxed_in": "r²SCAN", "before_relaxation": {"source": "a calculated one from the Alexandria database", "space_group": "I23", "cell": {"a": 9.265}, "sites": [["Sr", "8c", 0.1628, 0.1628, 0.1628], ["Zn", "12e", 0.1651, 0.5, 0], ["F", "2a", 0, 0, 0], ["F", "12d", 0.3391, 0, 0], ["F", "24f", 0.0539, 0.2866, 0.6848]]}}, "values": {"formation_energy_eV_per_atom": -3.145, "energy_above_hull_meV_per_atom": 84, "cohesive_energy_eV_per_atom": 4.27, "band_gap_eV": 0.0, "states_at_fermi_level_per_eV_per_atom": 0.07, "unenhanced_sommerfeld_coefficient_mJ_per_K2_per_mol_of_atoms": 0.16, "density_g_per_cm3": 4.85, "volume_Å3_per_atom": 13.03, "magnetic_order": "none", "dimensions_of_bonding": 3, "is_polar": false, "nearest_neighbours_Å": {"Zn–F": 2.01, "Sr–F": 2.57}, "neighbours": {"Sr": "10 F at 2.57 to 2.66 Å", "Zn": "6 F (2 at 2.01, 2 at 2.07 and 2 at 2.09 Å) [ZnF₆ octahedron, angles 80 to 116°]", "F1": "4 Sr at 2.57 Å", "F2": "2 Zn at 2.09 Å (92° apart) and 2 Sr at 2.65 Å", "F3": "2 Zn at 2.01 and 2.07 Å (112° apart) and 2 Sr at 2.63 and 2.66 Å"}, "shortest_distances_of_other_pairs_Å": {"Zn–Zn": 3.02, "Sr–Zn": 3.41}, "lowest_mixture_of_other_formulas": [{"formula": "ZnF2", "space_group": "P4_2/mnm", "share_of_atoms": 0.569, "formation_energy_eV_per_atom": -2.591, "structure_is_from": "the Materials Project"}, {"formula": "SrF2", "space_group": "Fm-3m", "share_of_atoms": 0.414, "formation_energy_eV_per_atom": -4.24, "structure_is_from": "the Materials Project"}, {"formula": "Zn", "share_of_atoms": 0.017}], "energy_above_that_mixture_meV_per_atom": 84}, "notes_on_the_results": {"notes": ["Through its 10 F, Sr shares faces with 3 Zn, edges with 3 Sr and 3 Zn, and corners with 6 Sr and 3 Zn. Through its 6 F, Zn shares faces with 2 Sr, edges with 2 Sr and 1 Zn, and corners with 2 Sr and 4 Zn (Zn–F–Zn 112°).", "No lower state came from starting with parallel spins.", "Its Fermi level lies about 1.0 eV above a gap of about 5.1 eV, with 1 electron between them for every 29 atoms.", "In our runs, under 1% of the halogen-rich crystals that began from a measured structure were metals without moments. So the real crystal may distort, split its valences or take moments, and have a gap, though HSE06 seldom opened one in such a metal's own structure."]}, "run_times": {"relaxation_and_ground_state": ["The learned potential PET-MAD, first guess at the structure, which DFT may not use (29 atoms): 11 s on 4 vCPUs (AMD EPYC).", "r²SCAN single point, 4 runs (29 atoms): from 14 s (4×4×4 k-mesh, light settings) to 26 s (4×4×4 k-mesh, spin-polarised, light settings) on 4 vCPUs (AMD EPYC), summing to 85 s.", "r²SCAN single point, 2 runs (29 atoms, 256 k-points): 15 s and 26 s (spin-polarised) on 16 vCPUs (AMD EPYC).", "r²SCAN relaxation (29 atoms, 5×5×5 k-mesh, 6 steps): 15 s on 16 vCPUs (AMD EPYC).", "r²SCAN single point with band energies (29 atoms, 5×5×5 k-mesh, bands at 43 k-points): 19 s on 16 vCPUs (AMD EPYC).", "Together these used 26 vCPU-minutes."]}}